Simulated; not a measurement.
{"formula": "C28H26CuN4O6", "space_group": "P-1", "property": "relaxed structure and formation energy", "method": {"name": "r²SCAN+rVV10", "program": "dft", "known_error": "On molecular and organic crystals with hydrogen in our tests, none with a Hubbard U, it put 14 formation energies 0.1 eV per atom below their measured enthalpies, and made volumes 5% too small, on average. Its competing phases and elements may have used any of our builds. Put on one zero, their energies agreed within 0.13 meV per atom in nine of ten, but about one magnetic run in fifty ended in another state."}, "notes": ["The hull is built from a list of measured and predicted phases of these elements, in the same method. Most of those were relaxed by a learned potential and then loosely by DFT, which in a few left the potential's cell as it was.", "In our tests the cohesive energies of 22 transition metals missed by 0.4 eV per atom on average, and a compound carries its elements' errors in proportion.", "The formation energy leaves out zero-point energy, which matters with so much hydrogen, and in our tests those of compounds rich in N–H bonds lay 0.06 to 0.19 eV per atom below their measured enthalpies.", "The cohesive energy is relative to free atoms, and not to free molecules.", "An organic compound can lie far above the hull and still keep, since its bonds change only over high barriers.", "The groups are judged by their atoms' distances, and leave out bonds to metals.", "A label such as N1 counts that element's sites, in the structure's order.", "The formation energy is relative to N₂ molecules, H₂ molecules, fcc Cu, graphite and O₂ molecules.", "Our list of phases has no other structure of this formula, so none was compared.", "r²SCAN binds monovalent Cu in oxides too weakly against divalent Cu and the metal, by about 0.1 eV for each Cu atom in our test against measurement. So it makes Cu₂O unstable against CuO and Cu, though the real one is stable.", "Without a U, the gap in r²SCAN+rVV10 of a compound with moments on an open d shell can be several times too narrow.", "r²SCAN+rVV10 can choose the wrong magnetic order, or give one to a crystal that really has none."], "caution": "Some of these results are doubtful; see the notes after them.", "values": {"formation_energy_eV_per_atom": -0.22, "energy_above_hull_meV_per_atom": 180, "cohesive_energy_eV_per_atom": 5.1, "band_gap_eV": 1.81, "gap_is_direct": false, "least_direct_gap_eV": 2.61, "density_g_per_cm3": 1.6, "volume_Å3_per_atom": 9.24, "magnetic_order": "ferromagnetic", "kind_of_order_is_decided_in_this_method": false, "net_moment_μB_per_formula_unit": 1.0, "covalent_groups_of_non_metals_per_formula_unit": {"C12H10N2O": 2, "C2H3O2": 2}, "dimensions_of_bonding": 0, "is_polar": false, "nearest_neighbours_Å": {"N–H": 1.02, "H–C": 1.08, "C–O": 1.22, "N–C": 1.35, "C–C": 1.37, "Cu–O": 1.93}, "neighbours": {"N1": "2 C at 1.35 Å (117° apart) and 1 Cu at 2.01 Å", "N2": "1 H at 1.02 Å and 2 C at 1.38 Å (C–N–C 127°)", "H1, H2, H3, H5, H6, H7, H8, H9, H10, H11, H12 and H13": "1 C at 1.08 to 1.09 Å", "H4": "1 N at 1.02 Å, facing 1 O at 1.87 Å (N–H···O 163°)", "Cu": "2 O at 1.93 Å and 2 N at 2.01 Å [CuO₂N₂ square]", "C1": "3 C (2 at 1.40 and 1 at 1.49 Å)", "C2, C3, C7, C8, C11, C13 and C14": "1 H at 1.08 Å and 2 C at 1.37 to 1.40 Å (C–C–C 119 to 121°)", "C4": "2 O at 1.24 and 1.28 Å (124° apart) and 1 C at 1.51 Å", "C5": "1 O at 1.22 Å, 1 N at 1.38 Å and 1 C at 1.49 Å", "C6": "3 H at 1.09 Å and 1 C at 1.51 Å", "C9 and C10": "1 H at 1.08 Å, 1 N at 1.35 Å and 1 C at 1.37 to 1.38 Å (N–C–C 123 to 124°)", "C12": "1 N at 1.38 Å and 2 C at 1.40 Å", "O1": "1 C at 1.28 Å and 1 Cu at 1.93 Å (C–O–Cu 116°)", "O2 and O3": "1 C at 1.22 to 1.24 Å"}, "lowest_mixture_of_other_formulas": [{"formula": "NH3·H2O", "space_group": "Pbca", "share_of_atoms": 0.431, "formation_energy_eV_per_atom": -0.675}, {"formula": "C", "share_of_atoms": 0.423}, {"formula": "H2O", "space_group": "R-3", "share_of_atoms": 0.092, "formation_energy_eV_per_atom": -1.067, "structure_is_from": "the Materials Project"}, {"formula": "CH4", "space_group": "I-43m", "share_of_atoms": 0.038, "formation_energy_eV_per_atom": -0.258, "structure_is_from": "the Materials Project"}, {"formula": "Cu", "share_of_atoms": 0.015}], "energy_above_that_mixture_meV_per_atom": 180}, "structure": {"cell": {"a": 7.737, "b": 8.908, "c": 9.396, "alpha": 72.68, "beta": 77.29, "gamma": 81.19}, "sites": [["N", "2i", 0.2425, 0.0656, 0.8923], ["N", "2i", 0.2402, 0.8094, 0.3025], ["H", "2i", 0.0134, 0.3485, 0.7066], ["H", "2i", 0.092, 0.1799, 0.3114], ["H", "2i", 0.0515, 0.5522, 0.847], ["H", "2i", 0.1933, 0.758, 0.2365], ["H", "2i", 0.2348, 0.6565, 0.745], ["H", "2i", 0.2596, 0.4943, 0.9098], ["H", "2i", 0.2596, 0.9556, 0.7236], ["H", "2i", 0.2521, 0.1872, 0.0453], ["H", "2i", 0.2897, 0.4729, 0.609], ["H", "2i", 0.3747, 0.3095, 0.2114], ["H", "2i", 0.471, 0.4585, 0.3594], ["H", "2i", 0.4436, 0.7335, 0.0702], ["H", "2i", 0.4359, 0.9802, 0.4014], ["Cu", "1a", 0, 0, 0], ["C", "2i", 0.0344, 0.2538, 0.5148], ["C", "2i", 0.0912, 0.3358, 0.5992], ["C", "2i", 0.1387, 0.2433, 0.3756], ["C", "2i", 0.1232, 0.7093, 0.9539], ["C", "2i", 0.1391, 0.8162, 0.4416], ["C", "2i", 0.1718, 0.5941, 0.859], ["C", "2i", 0.2487, 0.4076, 0.5435], ["C", "2i", 0.2953, 0.3161, 0.3204], ["C", "2i", 0.3302, 0.0221, 0.7682], ["C", "2i", 0.326, 0.153, 0.9461], ["C", "2i", 0.3503, 0.3991, 0.404], ["C", "2i", 0.4118, 0.8516, 0.2455], ["C", "2i", 0.5006, 0.0593, 0.6969], ["C", "2i", 0.4945, 0.197, 0.8815], ["O", "2i", 0.0316, 0.8373, 0.8966], ["O", "2i", 0.1729, 0.6795, 0.0774], ["O", "2i", 0.1914, 0.8718, 0.5272]], "relaxed_in": "r²SCAN+rVV10", "before_relaxation": {"source": "a measured one from the Crystallography Open Database", "space_group": "P-1", "cell": {"a": 8.02, "b": 8.756, "c": 9.806, "alpha": 76.78, "beta": 75.4, "gamma": 83.56}, "sites": [["N", "2i", 0.2392, 0.0662, 0.8934], ["N", "2i", 0.2541, 0.8064, 0.3053], ["H", "2i", 0.018, 0.34, 0.69], ["H", "2i", 0.066, 0.205, 0.318], ["H", "2i", 0.094, 0.542, 0.849], ["H", "2i", 0.211, 0.77, 0.257], ["H", "2i", 0.25, 0.63, 0.789], ["H", "2i", 0.252, 0.512, 0.916], ["H", "2i", 0.257, 0.968, 0.731], ["H", "2i", 0.271, 0.178, 0.036], ["H", "2i", 0.282, 0.433, 0.602], ["H", "2i", 0.335, 0.308, 0.232], ["H", "2i", 0.441, 0.424, 0.375], ["H", "2i", 0.455, 0.754, 0.078], ["H", "2i", 0.465, 0.971, 0.388], ["Cu", "1a", 0, 0, 0], ["C", "2i", 0.0148, 0.2586, 0.5132], ["C", "2i", 0.0825, 0.3281, 0.5992], ["C", "2i", 0.113, 0.25, 0.3757], ["C", "2i", 0.1242, 0.7128, 0.9567], ["C", "2i", 0.161, 0.8045, 0.4451], ["C", "2i", 0.1859, 0.5866, 0.8715], ["C", "2i", 0.2425, 0.3891, 0.5489], ["C", "2i", 0.2721, 0.3125, 0.3259], ["C", "2i", 0.3225, 0.0255, 0.7674], ["C", "2i", 0.3274, 0.1497, 0.9476], ["C", "2i", 0.3382, 0.3814, 0.4126], ["C", "2i", 0.4224, 0.85, 0.2459], ["C", "2i", 0.4878, 0.0637, 0.6969], ["C", "2i", 0.4918, 0.1935, 0.8839], ["O", "2i", 0.0324, 0.8266, 0.902], ["O", "2i", 0.1656, 0.7036, 0.0724], ["O", "2i", 0.2198, 0.8496, 0.5304]]}}, "measured": ["The calculation began from the structure of COD 4114842 (Journal of the American Chemical Society, 2002, doi:10.1021/ja0200241)."], "notes_on_the_results": {"notes": ["DFT reaches this structure both by itself and after a learned potential has taken the relaxation's first steps. No distortion of lower symmetry was looked for, except any that an order of spins or orbitals brings, so the crystal may be unstable against one.", "Its volume ends 7% smaller than in the measured structure from which it began. The calculation leaves out thermal and zero-point expansion.", "The strongest bonds, judged by their lengths, form separate CuC₂₈O₆N₄H₂₆ groups, and the shortest contact between those is H–O at 1.87 Å. Between atoms other than H it is N–O at 2.87 Å.", "The magnetic order is undecided, since the lowest states are too close to rank with confidence. The spins lie 7.7 Å or more apart and hardly couple, so they would be paramagnetic at all but the lowest temperatures.", "The band gap runs from the top of the valence bands at the zone-boundary point k = (0.5, 0, 0.5) in the majority spin to the bottom of the conduction bands at the zone-boundary point k = (0, 0, 0.5) in the other. The least direct gap within one spin lies at the zone-boundary point k = (0.5, 0.5, 0). Here k is in the reciprocal axes of the conventional cell."]}, "run_times": {"relaxation_and_ground_state": ["The learned potential PET-MAD, first guess at the structure, which DFT may not use (65 atoms): 45 s on 4 vCPUs (AMD EPYC).", "r²SCAN+rVV10 single point, 23 runs: from 10 s (65 atoms, 12 k-points, spin-polarised, light settings) to 62 s (130 atoms, 24 k-points, spin-polarised, light settings) on 16 vCPUs, summing to 10 min.", "r²SCAN+rVV10 relaxation, 10 runs (spin-polarised): from 23 s (65 atoms, 12 k-points, 2 steps) to 3.3 min (130 atoms, 8 k-points, 18 steps) on 16 vCPUs (Intel Xeon), summing to 15 min.", "r²SCAN+rVV10 single point with band energies, 2 runs (65 atoms, 72 k-points, spin-polarised): 2.2 min (bands at 82 k-points) and 2.6 min (bands at 95 k-points) on 16 vCPUs (Intel Xeon).", "Together these used 8.0 vCPU-hours."]}}